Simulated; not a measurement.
{"formula": "NiCu7Zn4", "space_group": "P-1", "property": "Bader charges", "method": {"name": "r²SCAN, with Bader's analysis of the density", "program": "our DFT code", "known_error": "In our tests on over 100 crystals, our DFT code's and VASP's mean charges of an element differed by 0.01 e in the median, and by about 0.3 e at most, in perchlorates, where our DFT code's match a calculation with all the electrons."}, "notes": ["Sites are numbered by element in the order of the structure's list, and are given only where an element's atoms differ by 0.05 e or more.", "A Bader charge is not an oxidation state: in a salt it's usually smaller, and in an alloy it also counts how the atoms share the space.", "Our own script averages the atoms' charges, and gives any maximum of the density on a bond between two like atoms of a non-metal or metalloid to those atoms.", "Electrons between the atoms, as in an electride, count as an atom's unless the density has a maximum there."], "values": {"mean_charges_e": {"Ni": -0.19, "Cu": -0.08, "Zn": 0.19}, "charges_of_unlike_sites_e": {"Cu1": -0.02, "Cu2": -0.11, "Cu3": -0.11, "Cu4": -0.04}, "mean_basin_volumes_Å3": {"Ni": 12.2, "Cu": 12.0, "Zn": 11.9}}, "structure": {"cell": {"a": 4.482, "b": 5.113, "c": 6.758, "alpha": 101.63, "beta": 108.2, "gamma": 89.84}, "sites": [["Ni", "1a", 0, 0, 0], ["Cu", "1c", 0, 0.5, 0], ["Cu", "2i", 0.1683, 0.4174, 0.6673], ["Cu", "2i", 0.3281, 0.8319, 0.331], ["Cu", "2i", 0.5014, 0.252, 0.9974], ["Zn", "2i", 0.1716, 0.9239, 0.6762], ["Zn", "2i", 0.3274, 0.3321, 0.326]], "relaxed_in": "r²SCAN", "starting_structure": "a calculated one from the Alexandria database"}, "ground_state": {"method": "r²SCAN", "program": "our DFT code", "energy_above_hull_meV_per_atom": 36, "magnetic_order": "none"}, "run_times": {"this_property": ["Our DFT code, r²SCAN single point with Bader charges (12 atoms, 700 k-points): 28 s on 16 vCPUs (AMD EPYC)."]}}